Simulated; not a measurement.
{"title": "CF₄ breaking its C–F bond, on bare Ru(0001)", "sort": "an etchant's dissociation", "process": "chemical etching, by neutral molecules or atoms in a vacuum, with no ions, light or solvent", "equation": "the surface + CF₄(g) → CF₃ (on 1 Ru) + F (on 3 Ru)", "notation": "A star marks an atom that is bound to the rest of the solid, a dot a dangling bond, and (g) one molecule or atom in the gas.", "surface": "bare Ru(0001).", "molecules": ["CF₄, carbon tetrafluoride"], "series": [{"series": "A molecule breaks one of its bonds on a bare surface (the surface: bare Ru(0001))", "what_changes": "the etchant", "here": "CF₄"}, {"series": "A molecule breaks one of its bonds on a bare surface (the etchant: CF₄)", "what_changes": "the surface and its site", "here": "bare Ru(0001)"}], "method": {"slab": "The slab was cut from the bulk crystal, with 4 atomic layers. The lowest 2 are held at the bulk's places. For this record DFT relaxed all but the 32 held atoms of the slab's 64 (Ru₆₄), in a periodic cell of 10.79 by 10.79 Å at 120° (1.01 nm²) that is 25 Å high.", "dft": "Plane-wave PAW DFT, with a cutoff of 570 eV (around which the plane waves fade out), a 3×3 mesh of k-points shifted from Γ by 0.5 and 0.5 of a step, Gaussian smearing of 0.2 eV and a dipole correction. Each gas is one molecule in a box, at the same cutoff. Structures were converged on r²SCAN+rVV10's own forces, to 0.03 eV/Å unless a doubt says otherwise, by our optimiser, in which a learned potential only chooses the next point. Each energy is then a single point with a search for lower electronic states, magnetic ones included. The values in rev-vdW-DF2 and RPBE are such single points on r²SCAN+rVV10's structures, and not those methods' own minima or saddles. RPBE has no dispersion term, so can put a state that dispersion binds, as it does a large adsorbed molecule, far too high.", "search": "Paths were searched with the potential PET-MAD (PET-MAD-S 1.6, learned from r²SCAN without spin), with D3(BJ) added. From 2 choices of reacting atoms it relaxed 122 poses with the bonds half made, tried to climb from 20 of them to saddles, and drove the bonds from 10 other starts, and found 25 paths, repeats included. The choices were of these sorts: with only F drawn to Ru; with F drawn to Ru and C to Ru. 2 of the lowest paths were then tried in DFT. The record gives one that runs downhill from the gas if there is one, and otherwise the lowest, preferring those without side reactions. Each saddle has a negative curvature in DFT, and was followed down on both sides. A lower path, or another reaction altogether, may exist. Any barrier between the gas and the path's start wasn't searched for in DFT. Beside those counts, a second search from 34 new starts, with another learned potential, offered DFT two further paths. The path that is given came from it. The lowest product was sought from poses of the whole gas, and then by 406 relaxations in another learned potential, with the fragments set down at random sites or as in like cases' products. DFT relaxed 5 of the forms that those searches gave. The times that are listed leave out those searches' runs on the potentials.", "zero_point_terms": "They are harmonic, from the vibrations of 6 atoms at and around the reacting bonds, with all the others held.", "warnings": "The optimiser's points go through the program's interface for dynamics, which can warn of a trajectory's energy whenever the search jumps to an unrelated structure. A real change of electronic state at a given structure shows against its single point, and is then listed as a doubt."}, "known_errors": ["This sort of step hasn't been checked against measurements. Where 17 saddles from the same search were set against experiments, mostly for small molecules on silicon and metals, r²SCAN+rVV10's energy from the gas was off by 0.38 eV on average (70% of their mean size), and too low in 16. In a related check of 14 measured bonds of H, O, Cl and I atoms to metals, r²SCAN+rVV10 overbound by a mean 12% (28% in the four with a halogen), where RPBE erred by 5%.", "In a random 44 steps with a whole barrier, a harder search from another seed moved that by a mean 0.04 eV (3%), and lowered no highest saddle by over 0.05 eV, but in two it found only a barrier 0.3 or 0.5 eV (5 or 48%) higher. Of eight with a partial or stray path, it lowered one by 1.05 eV (75% of those barriers' mean). Of 11 with no barrier, it gave a saddle in one. ", "Energies are electronic ones, extrapolated to no smearing, with no zero-point, thermal or entropy terms and no spin–orbit coupling. They hold for this slab and coverage, and the slab's size wasn't varied for this case."], "reacting_bonds": {"mechanism_searched": "One C–F bond parts. The halves were drawn towards open atoms of the surface, but are free to end anywhere, or to part further.", "site_and_mechanism": "with only F drawn to Ru", "bonds_to_break": ["F66–C65"], "pairs_that_the_search_drew_together": ["Ru49–F66"]}, "outcome": "One saddle was found on the path.", "values": [{"quantity": "barrier", "definition": "The energy of the saddle less that of the path's start.", "eV": {"r²SCAN+rVV10": 1.7, "rev-vdW-DF2": 1.57, "RPBE": 1.69}, "agreement": "The slab's 2 methods with dispersion span 0.13 eV, or 8% of r²SCAN+rVV10's value.", "zero_point_term_to_add_eV": {"r²SCAN+rVV10": -0.1}}, {"quantity": "saddle's energy from the gas", "definition": "The energy of the saddle less that of the reactants apart. It's negative where the saddle lies below the gas's level.", "eV": {"r²SCAN+rVV10": 1.46, "rev-vdW-DF2": 1.45, "RPBE": 1.88}, "agreement": "The slab's 2 methods with dispersion agree on the sign, and span 0.01 eV, or 1% of r²SCAN+rVV10's value. RPBE, without dispersion, has the same sign as r²SCAN+rVV10.", "zero_point_term_to_add_eV": {"r²SCAN+rVV10": -0.09}}, {"quantity": "reverse barrier", "definition": "The energy of the saddle less that of the path's end.", "eV": {"r²SCAN+rVV10": 2.52, "rev-vdW-DF2": 2.21, "RPBE": 1.71}, "agreement": "The slab's 2 methods with dispersion span 0.31 eV, or 12% of r²SCAN+rVV10's value.", "zero_point_term_to_add_eV": {"r²SCAN+rVV10": -0.01}}, {"quantity": "largest rise", "definition": "Each method's own largest rise from one state to a later one, between the reactants and the products, among the states that it calculated. In r²SCAN+rVV10 it's from the path's start to the saddle.", "eV": {"r²SCAN+rVV10": 1.7, "rev-vdW-DF2": 1.57, "RPBE": 1.88}, "agreement": "The slab's 2 methods with dispersion span 0.13 eV, or 8% of r²SCAN+rVV10's value.", "zero_point_term_to_add_eV": {"r²SCAN+rVV10": -0.1}}, {"quantity": "adsorption energy", "definition": "The energy of the path's start less that of the reactants apart. It's negative where the gas binds, before it reacts. Only places near the reacting sites were searched.", "eV": {"r²SCAN+rVV10": -0.24, "rev-vdW-DF2": -0.13, "RPBE": 0.19}, "agreement": "The slab's 2 methods with dispersion agree on the sign, and span 0.11 eV, or 46% of r²SCAN+rVV10's value. RPBE, without dispersion, has the opposite sign to r²SCAN+rVV10.", "zero_point_term_to_add_eV": {"r²SCAN+rVV10": 0.01}}, {"quantity": "reaction energy", "definition": "The energy of the path's end less that of the reactants apart. It's negative where the step releases energy. The product is the minimum in which this path ends, and may not be the lowest.", "eV": {"r²SCAN+rVV10": -1.06, "rev-vdW-DF2": -0.76, "RPBE": 0.17}, "agreement": "The slab's 2 methods with dispersion agree on the sign, and span 0.30 eV, or 28% of r²SCAN+rVV10's value. RPBE, without dispersion, has the opposite sign to r²SCAN+rVV10.", "zero_point_term_to_add_eV": {"r²SCAN+rVV10": -0.08}}], "rate_constants": {"about": "log₁₀ of rates in s⁻¹ over one saddle at one site, by harmonic transition-state theory. Each takes its method's energies, and r²SCAN+rVV10's quantum vibrations of the atoms that the zero-point terms cover, with those under 50 cm⁻¹ raised to that. The spread is that of the methods with dispersion. It isn't the whole error, since tunnelling, other paths, anharmonic motion and the other atoms' entropy are left out. None is given where a barrier is too low for the theory, or from a molecule that the method binds by under 3kT. They haven't been checked against measurements, and aren't rates of growth or etching.", "tables": [{"of": "From the gas over the saddle. It's for a free site and an ideal gas at 1 Torr, and holds while adsorbed molecules mostly desorb again. None is given where they would mostly fill the site.", "rates": [{"celsius": 25, "log10_per_second": {"r²SCAN+rVV10": -20.7, "rev-vdW-DF2": -20.4, "RPBE": -27.7}, "spread_in_decades": 0.3}, {"celsius": 250, "log10_per_second": {"r²SCAN+rVV10": -10.0, "rev-vdW-DF2": -9.8, "RPBE": -14.0}, "spread_in_decades": 0.2}, {"celsius": 600, "log10_per_second": {"r²SCAN+rVV10": -4.0, "rev-vdW-DF2": -3.9, "RPBE": -6.4}, "spread_in_decades": 0.1}]}, {"of": "From the path's start over the saddle. The molecule can desorb instead, so this doesn't rank gases by how readily they react.", "rates": [{"celsius": 25, "log10_per_second": {"r²SCAN+rVV10": -14.4, "rev-vdW-DF2": -12.2, "RPBE": null}, "spread_in_decades": 2.2}, {"celsius": 250, "log10_per_second": {"r²SCAN+rVV10": -2.4, "rev-vdW-DF2": null, "RPBE": null}}, {"celsius": 600, "log10_per_second": {"r²SCAN+rVV10": 4.0, "rev-vdW-DF2": null, "RPBE": null}}]}, {"of": "Backwards from the path's end over the saddle.", "rates": [{"celsius": 25, "log10_per_second": {"r²SCAN+rVV10": -28.7, "rev-vdW-DF2": -23.5, "RPBE": -15.0}, "spread_in_decades": 5.2}, {"celsius": 250, "log10_per_second": {"r²SCAN+rVV10": -10.1, "rev-vdW-DF2": -7.2, "RPBE": -2.3}, "spread_in_decades": 2.9}, {"celsius": 600, "log10_per_second": {"r²SCAN+rVV10": -0.3, "rev-vdW-DF2": 1.4, "RPBE": 4.3}, "spread_in_decades": 1.7}]}]}, "notes": ["A separate search over sites and conformers found no product of this equation alone that lies more than 0.05 eV below this path's."], "states": {"about": "All of these are r²SCAN+rVV10's, unless a key names another method. An atom's number is its place in the cell, and a bonded neighbour is any atom within about 1.3 times the sum of the covalent radii, which at a saddle can be a mere contact. Energies count from the surface before the step, with any arriving gas far away. An imaginary wavenumber is from DFT's curvature along a direction that the optimiser's model gave, so its size is a lower limit. Atoms' moments are Hirshfeld's. Where a molecule has no bound empty level, its LUMO is a state of its box. A d band's centre is taken from 10 eV below the Fermi level to 5 eV above. The dipole is the whole cell's, and is positive where its positive end is on top.", "in_order": [{"state": "the surface before the step", "is": "a minimum", "bonded_neighbours_Å": {"Ru49": "9 Ru at 2.57 to 2.70"}, "bader_charges_e": {"Ru49": -0.06}, "work_function_eV": 5.15, "d_band_centres_from_the_fermi_level_eV": {"Ru49": -1.65}, "dipole_e_Å": 0.02}, {"state": "the arriving gas", "is": "a molecule of CF₄", "lengths_Å": {"F66–C65": 1.32}, "bonded_neighbours_Å": {"C65": "F67 1.32, F66 1.32, F69 1.32, F68 1.32", "F66": "C65 1.32"}, "bader_charges_e": {"C65": 2.66, "F66": -0.66}, "homo_lumo_gap_eV": {"r²SCAN+rVV10": 10.81}}, {"state": "the path's start", "is": "a minimum", "energy_eV": -0.24, "lengths_Å": {"F66–C65": 1.33, "Ru49–F66": 3.27}, "bonded_neighbours_Å": {"Ru49": "9 Ru at 2.57 to 2.71", "C65": "F67 1.32, F69 1.33, F66 1.33, F68 1.33", "F66": "C65 1.33"}, "bader_charges_e": {"Ru49": -0.04, "C65": 2.65, "F66": -0.68, "sum over the atoms from the gas": -0.05}, "work_function_eV": 4.97, "dipole_e_Å": 0.12}, {"state": "the saddle", "is": "a saddle", "energy_eV": 1.46, "lengths_Å": {"F66–C65": 2.0, "Ru49–F66": 2.33}, "imaginary_wavenumber_per_cm": 342, "bonded_neighbours_Å": {"Ru49": "F66 2.33, 9 Ru at 2.57 to 2.72", "C65": "F68 1.30, F67 1.30, F69 1.31", "F66": "Ru49 2.33, Ru50 2.36, Ru54 2.40"}, "bader_charges_e": {"Ru49": 0.09, "C65": 2.21, "F66": -0.65, "sum over the atoms from the gas": -0.43}, "moments_muB": {"cell": 0.55, "Ru49": 0.01, "C65": 0.36, "F66": 0.02}, "work_function_eV": 4.79, "dipole_e_Å": 0.22, "other_bonds_since_the_reactants": "Ru50–F66 and Ru54–F66 formed"}, {"state": "the path's end", "is": "a minimum", "energy_eV": -1.06, "lengths_Å": {"F66–C65": 3.49, "Ru49–F66": 2.23}, "bonded_neighbours_Å": {"Ru49": "F66 2.23, 9 Ru at 2.55 to 2.75", "C65": "F68 1.33, F69 1.41, F67 1.42, Ru61 2.09", "F66": "Ru49 2.23, Ru54 2.25, Ru50 2.25"}, "bader_charges_e": {"Ru49": 0.16, "C65": 1.49, "F66": -0.66, "sum over the atoms from the gas": -1.17}, "work_function_eV": 5.46, "dipole_e_Å": -0.17, "other_bonds_since_the_reactants": "Ru50–F66, Ru54–F66 and Ru61–C65 formed"}]}, "structures": {"about": "Positions in Å of the reacting groups and the atoms that hold them, with the vacuum along +z. The minima and saddles are r²SCAN+rVV10's. The slab is periodic in its plane, so two bonded atoms may be printed a cell apart.", "the path's start": "Ru49 1.35 0.78 12.31; Ru50 0.00 3.12 12.30; Ru54 2.70 3.12 12.30; Ru61 -1.36 0.78 12.30; C65 -0.07 1.61 16.00; F66 1.03 1.01 15.56; F67 -0.05 1.64 17.32; F68 -0.11 2.85 15.54; F69 -1.14 0.95 15.59", "the saddle": "Ru49 1.34 0.78 12.30; Ru50 0.00 3.11 12.30; Ru54 2.70 3.12 12.30; Ru61 -1.38 0.77 12.30; C65 1.09 2.07 16.05; F66 1.31 2.29 14.08; F67 2.03 1.25 16.43; F68 1.22 3.26 16.56; F69 -0.11 1.57 16.22", "the path's end": "Ru49 1.37 0.81 12.28; Ru50 0.01 3.11 12.30; Ru54 2.68 3.11 12.31; Ru61 -1.37 0.74 12.34; C65 -1.33 0.12 14.33; F66 1.35 2.31 13.93; F67 -0.25 -0.76 14.60; F68 -1.28 1.03 15.30; F69 -2.43 -0.69 14.67"}, "run_times": ["search for the step's paths with the learned potential PET-MAD and D3(BJ) (69 atoms): 2,977 s on 16 vCPUs (AMD EPYC).", "starts for a second search with the learned potential PET-MAD and D3(BJ) (69 atoms): 301 s on 8 vCPUs (AMD EPYC).", "searches for saddles and their ends with a learned potential, and not DFT (69 atoms): 43 s on one shared H100.", "single points on a second search's paths with the learned potential PET-MAD and D3(BJ) (69 atoms): 55 s on 4 vCPUs (AMD EPYC).", "r²SCAN+rVV10 relaxation, with the learned potential PET-MAD choosing the steps, 8 runs (64 to 69 atoms): 163 to 580 s each on 16 vCPUs (AMD EPYC, AMD EPYC 9755, Intel Xeon 6975P-C, Intel Xeon Platinum 8488C).", "r²SCAN+rVV10 single point, with a search for lower electronic states, 14 runs (64 to 69 atoms): 648 to 2,146 s each on 16 vCPUs (AMD EPYC, AMD EPYC 9755, Intel Xeon, Intel Xeon Platinum 8488C).", "r²SCAN+rVV10 relaxation of a molecule in the DFT code, with the learned potential PET-MAD choosing the steps (5 atoms): 15 s on 8 vCPUs (AMD EPYC).", "r²SCAN+rVV10 single point of a molecule in the DFT code, with a search for lower electronic states (5 atoms): 16 s on 8 vCPUs (AMD EPYC).", "r²SCAN+rVV10 search for saddles and their ends in the DFT code, with the learned potential PET-MAD choosing the steps, 2 runs (69 atoms): 6,939 to 21,668 s each on 16 vCPUs (AMD EPYC, Intel Xeon).", "rev-vdW-DF2 single point of a molecule in the DFT code, with a search for lower electronic states (5 atoms): 10 s on 8 vCPUs (AMD EPYC).", "RPBE single point of a molecule in the DFT code, with a search for lower electronic states (5 atoms): 5 s on 8 vCPUs (AMD EPYC).", "rev-vdW-DF2 single point, with a search for lower electronic states (64 atoms): 242 s on 16 vCPUs (AMD EPYC).", "RPBE single point, with a search for lower electronic states (64 atoms): 275 s on 16 vCPUs (AMD EPYC).", "rev-vdW-DF2 single points on 3 structures in the DFT code, with a search for lower electronic states (69 atoms): 2,417 s on 16 vCPUs (Intel Xeon).", "RPBE single points on 3 structures in the DFT code, with a search for lower electronic states (69 atoms): 1,439 s on 16 vCPUs (AMD EPYC).", "r²SCAN+rVV10 force constants by finite differences in the DFT code, 4 runs (64 to 69 atoms): 278 to 4,195 s each on 16 vCPUs (AMD EPYC, Intel Xeon).", "r²SCAN+rVV10 force constants by finite differences in the DFT code (5 atoms): 65 s on 8 vCPUs (AMD EPYC)."]}